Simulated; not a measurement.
{"formula": "Ni5FeO4(BO3)2", "space_group": "Pmc2_1", "property": "effective masses", "method": {"name": "r²SCAN+U without spin–orbit coupling or phonons, as the bare bands' conductivity masses, averaged over each edge's carriers at 300 K", "program": "The DFT code and BoltzTraP2 26.3.1", "known_error": "We have no test on magnets, whose masses depend strongly on the functional and the U."}, "notes": ["A carrier's mass is the harmonic mean over directions.", "The distance to the next band is the least at one k-point, among the states within 0.1 eV of the edge.", "The moments are held in their order, which a real crystal may have lost at 300 K. Another order, even of nearly the same energy, can halve or double a heavy mass.", "Values are capped at 50 mₑ. A heavier mass is only rough, and the interpolation's noise can make it far too light.", "These masses can depend strongly on the U, and with the same U two codes differed by a quarter in one of our tests. Real carriers in such a crystal may hop as small polarons, which are left out.", "The remaining notes are on the crystal's structure and ground state.", "In our tests on oxides, the gap in r²SCAN with a U missed measured ones by 0.5 eV on average, and was about as often too wide as too narrow.", "r²SCAN+U can choose the wrong magnetic order, or give one to a crystal that really has none."], "caution": "Some of these results are doubtful; see the notes after them.", "structure": {"cell": {"a": 2.973, "b": 9.149, "c": 12.262}, "sites": [["Ni", "2a", 0, 0.245, 0], ["Ni", "2a", 0, 0.2461, 0.281], ["Ni", "2a", 0, 0.2463, 0.562], ["Ni", "2b", 0.5, 0.0091, 0.1673], ["Ni", "2b", 0.5, 0.2469, 0.7816], ["Fe", "2b", 0.5, 0.4894, 0.3965], ["B", "2b", 0.5, 0.0262, 0.4206], ["B", "2b", 0.5, 0.4766, 0.1423], ["O", "2a", 0, 0.1289, 0.7016], ["O", "2a", 0, 0.1385, 0.1384], ["O", "2a", 0, 0.3575, 0.425], ["O", "2a", 0, 0.3622, 0.8578], ["O", "2b", 0.5, 0.1013, 0.3234], ["O", "2b", 0.5, 0.1001, 0.5179], ["O", "2b", 0.5, 0.125, 0.9217], ["O", "2b", 0.5, 0.3732, 0.641], ["O", "2b", 0.5, 0.3996, 0.0447], ["O", "2b", 0.5, 0.4, 0.2391]], "relaxed_in": "r²SCAN+U (U = 2.4 eV on Ni and 2.5 eV on Fe)", "starting_structure": "a guess, made by putting other elements into another crystal's structure, and relaxing or resizing it with learned potentials"}, "values": {"electron_mass_mₑ": 2.0, "electron_masses_by_direction_mₑ": {"along a": 0.75, "along c": 5.7, "along b": "over 50"}, "electron_density_of_states_mass_mₑ": 4.0, "effective_density_of_conduction_states_at_300_K_per_cm3": 2e+20, "distance_to_the_next_conduction_band_of_its_spin_eV": 0.0, "hole_mass_mₑ": 2.4, "hole_masses_by_direction_mₑ": {"along c": 0.92, "along a": 7.0, "along b": "over 50"}, "hole_density_of_states_mass_mₑ": 3.4, "effective_density_of_valence_states_at_300_K_per_cm3": 1.6e+20, "distance_to_the_next_valence_band_of_its_spin_eV": 0.02}, "ground_state": {"method": "r²SCAN+U", "program": "dft", "energy_above_hull_meV_per_atom": 0, "magnetic_order": "antiferromagnetic"}, "notes_on_the_results": {"notes": ["Electrons: 0.75 mₑ along a, 5.65 along c and over 100000 along b, with a harmonic mean of 1.98. Their density-of-states mass, with all bands and valleys, is 3.99 mₑ. At the edge's own wavevector, the next band of its spin lies 0.11 eV higher. Among the states within 0.1 eV of the edge, that vertical distance falls to zero.", "Holes: 0.92 mₑ along c, 7.01 along a and 1800 along b, with a harmonic mean of 2.44. Their density-of-states mass, with all bands and valleys, is 3.40 mₑ. At the edge's own wavevector, the next band of its spin lies 0.11 eV lower. Among the states within 0.1 eV of the edge, that vertical distance falls to about 0.02 eV.", "The gap of these bands, 0.21 eV, is well under HSE06's, 1.19, but HSE06 can overstate the gaps of such compounds, so either may be the nearer.", "The real crystal may be a metal, without these band edges.", "The magnetic cell is twice as large as the crystal's primitive cell. That folds the bands, so the next band can be the same one, brought from another wavevector."]}, "run_times": {"this_property": ["r²SCAN+U single point with band energies, 12 runs (72 atoms, 56 k-points, spin-polarised): from 82 s (bands at 1 k-point) to 7.5 min (bands at 104 k-points) on 16 vCPUs (AMD EPYC), summing to 64 min.", "BoltzTraP2, band interpolation and Boltzmann transport (72 atoms, 18 bands, 404 irreducible k-points): 14 s on 4 vCPUs (Intel Xeon).", "Together these used 17 vCPU-hours."]}}